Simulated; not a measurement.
{"title": "an adsorbed ReO₃ taking Cl from the terrace, and leaving as ReO₃Cl, on Re(0001) with 4 Cl on the cell's terrace", "sort": "a metal adatom's uptake of a ligand, and its desorption", "process": "chemical etching, by neutral molecules or atoms in a vacuum, with no ions, light or solvent", "equation": "*ReO₃ + *Cl → ReO₃Cl(g)", "notation": "A star marks an atom or group that is bound to the metal, and (g) one molecule in the gas. The adatom is written with every ligand that touches it, whether or not that also touches the terrace.", "surface": "Re(0001), with one Re adatom as *ReO₃, and 4 further Cl on the terrace in each cell (3.8 per nm²). A learned potential relaxed 240 arrangements, and DFT 3 of the lowest that have just those ligands on the adatom, a further Cl near it and a whole terrace. The lowest that kept those ligands and the terrace in DFT is used, and another form may be lower.", "series": [{"series": "A metal's adatom takes a ligand from the terrace and desorbs (the element that it takes: Cl; the atoms of that element that it already has: 0; its other ligands, which are O atoms: 3; the atoms of that element on the cell's terrace: 4)", "what_changes": "the metal and its face", "here": "Re on Re(0001)"}, {"series": "A metal's adatom takes a ligand from the terrace and desorbs (the metal and its face: Re on Re(0001); the atoms of that element that it already has: 0; its other ligands, which are O atoms: 3; the atoms of that element on the cell's terrace: 4)", "what_changes": "the element that it takes", "here": "Cl"}, {"series": "A metal's adatom takes a ligand from the terrace and desorbs (the metal and its face: Re on Re(0001); the element that it takes: Cl; the atoms of that element that it already has: 0; its other ligands, which are O atoms: 3)", "what_changes": "the atoms of that element on the cell's terrace", "here": 4}], "method": {"slab": "The slab was cut from the bulk crystal, with 4 atomic layers. The lowest 2 are held at the bulk's places. For this record DFT relaxed all but the 32 held atoms of the slab's 72 (Re₆₅O₃Cl₄), in a periodic cell of 11.01 by 11.01 Å at 120° (1.05 nm²) that is 22.5 Å high.", "dft": "Plane-wave PAW DFT, with a cutoff of 540 eV (around which the plane waves fade out), a 3×3 mesh of k-points centred on Γ, Gaussian smearing of 0.2 eV and a dipole correction. Each gas is one molecule in a box, at the same cutoff. Structures were converged on r²SCAN+rVV10's own forces, to 0.03 eV/Å unless a doubt says otherwise, by our optimiser, in which a learned potential only chooses the next point. Each energy is then a single point with a search for lower electronic states, magnetic ones included. The values in rev-vdW-DF2 and RPBE are such single points on r²SCAN+rVV10's structures, and not those methods' own minima or saddles. RPBE has no dispersion term, so can put a state that dispersion binds, as it does a large adsorbed molecule, far too high.", "search": "Paths were searched with the potential PET-MAD (PET-MAD-S 1.6, learned from r²SCAN without spin), with D3(BJ) added. From 4 choices of reacting atoms it relaxed 363 poses with the bonds half made, tried to climb from 7 of them to saddles, and drove the bonds from 40 other starts, and found 39 paths, repeats included. The choices were of these sorts: with Cl pulled along the terrace; with Cl pulled off the terrace. 3 of the lowest paths were then tried in DFT. The record gives the lowest, preferring those without side reactions. Each saddle has a negative curvature in DFT, and was followed down on both sides. A lower path, or another reaction altogether, may exist. Beside those counts, a second search from 50 new starts, with another learned potential, offered DFT two further paths. A further search with the first potential set a terrace's Cl down all around the group, and pulled it in from 8 places where it came to rest. That gave no path, or none that looked clearly better, for DFT to follow.", "zero_point_terms": "They are harmonic, from the vibrations of 9 atoms at and around the reacting bonds, with all the others held.", "warnings": "The optimiser's points go through the program's interface for dynamics, which can warn of a trajectory's energy whenever the search jumps to an unrelated structure. A real change of electronic state at a given structure shows against its single point, and is then listed as a doubt."}, "known_errors": ["This sort of step hasn't been checked against measurements. In a related check of 14 measured bonds of H, O, Cl and I atoms to metals, r²SCAN+rVV10 overbound by a mean 12% (28% in the four with a halogen), where RPBE erred by 5%.", "In 25 such steps whose site and path were searched again, from other seeds and harder, the barrier moved by a mean 0.09 eV (16%). It fell by 0.1 to 0.2 eV in four, and rose by 0.1 to 0.5 eV in six. ", "Energies are electronic ones, extrapolated to no smearing, with no zero-point, thermal or entropy terms and no spin–orbit coupling. They hold for this slab and coverage, and the slab's size wasn't varied for this case.", "The adatom stands for one that a step edge, an ion or earlier etching has supplied, and the cost of making it isn't included. Real metals often etch through a thicker reacted layer, or as dimers and trimers, which weren't calculated."], "doubts": ["Some of these results are doubtful; see the notes after them."], "reacting_bonds": {"mechanism_searched": "The adatom binds one more Cl, which may also stay bound to the terrace. The path ends at the adsorbed ReO₃Cl, if that has a minimum, and the desorption is then given only as an energy.", "bonds_to_form": ["Re65–Cl70"], "bonds_free_to_break_or_stay": ["Re63–Cl70", "Re58–Cl70"]}, "outcome": "One saddle was found on the path. The step's largest rise is from the surface before the step to the products apart. Another ligand's bond also changes on the way, so the path isn't that of this uptake alone. The barrier counts from before a move of 1.1 Å to the path's start, whose own saddle wasn't located. At the path's end the new ligand is clear of the terrace.", "values": [{"quantity": "barrier, on a path with further reactions", "definition": "The energy of the saddle less that of the surface before the step. The path itself starts 0.03 eV above the latter, and no barrier between those two was calculated.", "eV": {"r²SCAN+rVV10": 1.63, "rev-vdW-DF2": 1.54, "RPBE": 1.79}, "agreement": "The slab's 2 methods with dispersion span 0.09 eV, or 6% of r²SCAN+rVV10's value.", "zero_point_term_to_add_eV": {"r²SCAN+rVV10": -0.04}}, {"quantity": "reverse barrier, with further reactions", "definition": "The energy of the saddle less that of the path's end. It isn't that of the equation as written, since other bonds have changed too (in the path's end, Re65–O68 parted).", "eV": {"r²SCAN+rVV10": 1.43, "rev-vdW-DF2": 1.29, "RPBE": 1.5}, "agreement": "The slab's 2 methods with dispersion span 0.14 eV, or 10% of r²SCAN+rVV10's value.", "zero_point_term_to_add_eV": {"r²SCAN+rVV10": -0.05}}, {"quantity": "largest rise", "definition": "Each method's own largest rise from one state to a later one, between the reactants and the products, among the states that it calculated. In r²SCAN+rVV10 it's from the surface before the step to the products apart.", "eV": {"r²SCAN+rVV10": 4.33, "rev-vdW-DF2": 3.79, "RPBE": 2.17}, "agreement": "The slab's 2 methods with dispersion span 0.54 eV, or 12% of r²SCAN+rVV10's value.", "zero_point_term_to_add_eV": {"r²SCAN+rVV10": -0.01}}, {"quantity": "reaction energy", "definition": "The energy of the products apart less that of the surface before the step. It's negative where the step releases energy. The surface after is the lowest of 3 relaxed forms.", "eV": {"r²SCAN+rVV10": 4.33, "rev-vdW-DF2": 3.79, "RPBE": 2.17}, "agreement": "The slab's 2 methods with dispersion agree on the sign, and span 0.54 eV, or 12% of r²SCAN+rVV10's value. RPBE, without dispersion, has the same sign as r²SCAN+rVV10.", "zero_point_term_to_add_eV": {"r²SCAN+rVV10": -0.01}}, {"quantity": "reaction energy before anything leaves, with further reactions", "definition": "The energy of the path's end less that of the surface before the step. The path's end may not be the adsorbed product's lowest form. It isn't that of the equation as written, since other bonds have changed too (in the path's end, Re65–O68 parted).", "eV": {"r²SCAN+rVV10": 0.2, "rev-vdW-DF2": 0.25, "RPBE": 0.29}, "agreement": "The slab's 2 methods with dispersion agree on the sign, and span 0.05 eV, or 25% of r²SCAN+rVV10's value. RPBE, without dispersion, has the same sign as r²SCAN+rVV10.", "zero_point_term_to_add_eV": {"r²SCAN+rVV10": 0.01}}, {"quantity": "desorption energy of what leaves, with further reactions", "definition": "The energy of the products apart less that of the path's end. It includes the surface's relaxation afterwards, and no barrier to it was searched for. The path's end may not be the adsorbed product's lowest form. It isn't that of the equation as written, since other bonds have changed too (in the path's end, Re65–O68 parted).", "eV": {"r²SCAN+rVV10": 4.14, "rev-vdW-DF2": 3.54, "RPBE": 1.88}, "agreement": "The slab's 2 methods with dispersion agree on the sign, and span 0.60 eV, or 14% of r²SCAN+rVV10's value. RPBE, without dispersion, has the same sign as r²SCAN+rVV10.", "zero_point_term_to_add_eV": {"r²SCAN+rVV10": -0.01}}, {"quantity": "reaction energy to the lowest adsorbed product found", "definition": "The energy of the lowest adsorbed product found, less that of the surface before the step. It came from a later check, which compared the minima that DFT had already met with any new ones that a learned potential proposed and DFT relaxed. No path to it is given. In it the adatom is on 3 terrace atoms, and has O at 1.70 Å (clear of the terrace), O at 1.93 Å (on 2 terrace atoms), O at 2.28 Å (on 3 terrace atoms) and Cl at 2.40 Å (on 1 terrace atom).", "eV": {"r²SCAN+rVV10": 0.78, "rev-vdW-DF2": 0.92}}, {"quantity": "desorption energy from the lowest adsorbed product found", "definition": "The energy of the products apart less that of this adsorbed product. No barrier to it was searched for.", "eV": {"r²SCAN+rVV10": 3.55, "rev-vdW-DF2": 2.87}}], "notes": ["In the surface after the step the other adsorbed Cl atoms are in the lowest arrangement that was relaxed for this record, so the energies to the gas include their rearranging."], "states": {"about": "All of these are r²SCAN+rVV10's, unless a key names another method. An atom's number is its place in the cell, and a bonded neighbour is any atom within about 1.3 times the sum of the covalent radii, which at a saddle can be a mere contact. Energies count from the surface before the step, with any arriving gas far away. An imaginary wavenumber is from DFT's curvature along a direction that the optimiser's model gave, so its size is a lower limit. Where a molecule has no bound empty level, its LUMO is a state of its box. A d band's centre is taken from 10 eV below the Fermi level to 5 eV above. The dipole is the whole cell's, and is positive where its positive end is on top.", "in_order": [{"state": "the surface before the step", "is": "a minimum", "energy_eV": 0.0, "lengths_Å": {"Re65–Cl70": 4.21, "Re63–Cl70": 2.51, "Re58–Cl70": 2.49}, "bonded_neighbours_Å": {"Re58": "Cl70 2.49, 9 Re at 2.59 to 2.79", "Re63": "Cl70 2.51, 9 Re at 2.63 to 2.88", "Re65": "O66 1.71, O67 1.80, O68 1.80, Re50 2.56, Re51 2.77, Re55 2.77", "Cl70": "Re58 2.49, Re63 2.51, Re62 2.52"}, "bader_charges_e": {"Re58": 0.12, "Re63": 0.11, "Re65": 1.87, "Cl70": -0.53}, "work_function_eV": 5.27, "d_band_centres_from_the_fermi_level_eV": {"Re58": -0.87, "Re63": -0.86, "Re65": -1.29}, "dipole_e_Å": 0.01}, {"state": "the path's start", "is": "a minimum", "energy_eV": 0.03, "lengths_Å": {"Re65–Cl70": 4.23, "Re63–Cl70": 2.51, "Re58–Cl70": 2.5}, "other_bonds_since_the_reactants": "Re50–O66 formed"}, {"state": "the saddle", "is": "a saddle", "energy_eV": 1.63, "lengths_Å": {"Re65–Cl70": 2.47, "Re63–Cl70": 3.49, "Re58–Cl70": 3.76}, "angles_deg": {"Re63–Cl70–Re65": 86, "Re58–Cl70–Re65": 121}, "imaginary_wavenumber_per_cm": 180, "bonded_neighbours_Å": {"Re58": "9 Re at 2.60 to 2.81", "Re63": "9 Re at 2.60 to 2.85", "Re65": "O66 1.82, O67 1.82, O68 2.14, Re51 2.44, Re50 2.59, Re55 2.84, Cl70 2.47", "Cl70": "Re65 2.47, Re62 2.53"}, "bader_charges_e": {"Re58": 0.02, "Re63": 0.06, "Re65": 1.57, "Cl70": -0.56}, "work_function_eV": 5.01, "dipole_e_Å": 0.16, "other_bonds_since_the_reactants": "Re50–O66 and Re52–O68 formed"}, {"state": "the path's end", "is": "a minimum", "energy_eV": 0.2, "lengths_Å": {"Re65–Cl70": 2.23, "Re63–Cl70": 4.61, "Re58–Cl70": 6.09}, "bonded_neighbours_Å": {"Re58": "9 Re at 2.60 to 2.84", "Re63": "O68 1.99, 9 Re at 2.64 to 2.84", "Re65": "O66 1.77, O67 1.79, Cl70 2.23, Re51 2.63, Re55 2.64, Re50 2.70", "Cl70": "Re65 2.23"}, "bader_charges_e": {"Re58": -0.03, "Re63": 0.28, "Re65": 1.53, "Cl70": -0.45}, "work_function_eV": 4.88, "dipole_e_Å": 0.24, "other_bonds_since_the_reactants": "Re50–O66, Re52–O68 and Re63–O68 formed, and Re62–Cl70 and Re65–O68 parted"}, {"state": "the surface after the step", "is": "a minimum", "bonded_neighbours_Å": {"Re58": "Cl69 2.50, 9 Re at 2.65 to 2.85", "Re63": "9 Re at 2.61 to 2.77"}, "bader_charges_e": {"Re58": 0.05, "Re63": -0.05}, "work_function_eV": 4.76, "dipole_e_Å": 0.32}, {"state": "the leaving gas", "is": "a molecule of ReO₃Cl", "lengths_Å": {"Re65–Cl70": 2.22}, "bonded_neighbours_Å": {"Re65": "O67 1.70, O68 1.70, O66 1.70, Cl70 2.22", "Cl70": "Re65 2.22"}, "bader_charges_e": {"Re65": 2.75, "Cl70": -0.42}, "homo_lumo_gap_eV": {"r²SCAN+rVV10": 4.66}}]}, "structures": {"about": "Positions in Å of the reacting groups and the atoms that hold them, with the vacuum along +z. The minima and saddles are r²SCAN+rVV10's. The slab is periodic in its plane, so two bonded atoms may be printed a cell apart.", "the path's start": "Re50 -0.02 3.14 12.73; Re51 -1.41 5.62 12.75; Re52 -2.78 7.92 12.55; Re55 1.44 5.58 12.75; Re58 -5.51 3.20 12.61; Re62 -2.75 3.12 12.61; Re63 -4.15 5.61 12.63; Re65 0.01 4.80 14.72; O66 -0.06 3.02 14.90; O67 1.58 5.67 14.89; O68 -1.51 5.74 14.88; Cl70 -4.14 3.98 14.54", "the saddle": "Re50 0.01 3.10 12.75; Re51 -1.31 5.58 12.45; Re52 -2.74 7.86 12.67; Re55 1.41 5.60 12.92; Re58 -5.50 3.21 12.58; Re62 -2.82 3.16 12.69; Re63 -4.15 5.55 12.58; Re65 -0.67 4.74 14.64; O66 0.02 3.06 14.82; O67 0.84 5.73 14.88; O68 -2.05 6.32 14.20; Cl70 -2.82 3.63 15.18", "the path's end": "Re50 -0.02 3.12 12.73; Re51 -1.32 5.54 12.70; Re52 -2.78 7.97 12.61; Re55 1.43 5.57 12.76; Re58 -5.48 3.21 12.58; Re62 -2.78 3.12 12.57; Re63 -4.16 5.53 12.62; Re65 0.00 4.80 14.84; O66 0.03 3.03 14.86; O67 1.65 5.50 14.85; O68 -2.82 6.40 13.81; Cl70 -1.39 5.77 16.29"}, "notes_on_the_results": {"doubts": ["By the path's end, Re65–O68 parted too. The equation doesn't show that, and the energies include it."]}, "run_times": ["search for an adatom's site with the learned potential PET-MAD and D3(BJ), 2 runs (72 atoms): 638 to 710 s each on 16 vCPUs (AMD EPYC).", "r²SCAN+rVV10 relaxation, with the learned potential PET-MAD choosing the steps, 11 runs (67 to 72 atoms): 161 to 1,402 s each on 16 vCPUs (AMD EPYC, AMD EPYC 9755, Intel Xeon, Intel Xeon 6975P-C).", "r²SCAN+rVV10 single point, with a search for lower electronic states, 14 runs (67 to 72 atoms): 452 to 1,815 s each on 16 vCPUs (AMD EPYC, AMD EPYC 9755, Intel Xeon, Intel Xeon 6975P-C).", "r²SCAN+rVV10 relaxations of a molecule in the DFT code, from several shapes and spins (5 atoms): 430 s on 8 vCPUs (Intel Xeon).", "starts for a second search with the learned potential PET-MAD and D3(BJ), 2 runs (72 atoms): 248 to 307 s each on 8 vCPUs (AMD EPYC).", "searches for saddles and their ends with a learned potential, and not DFT, 2 runs (72 atoms): 84 to 114 s each on one shared H100.", "single points on a second search's paths with the learned potential PET-MAD and D3(BJ), 2 runs (72 atoms): 98 to 101 s each on 4 vCPUs (AMD EPYC).", "search for the step's paths with the learned potential PET-MAD and D3(BJ), 2 runs (72 atoms): 431 to 1,739 s each on 16 vCPUs (Intel Xeon).", "r²SCAN+rVV10 search for saddles and their ends in the DFT code, with the learned potential PET-MAD choosing the steps (72 atoms): 4,822 s on 16 vCPUs (Intel Xeon).", "relaxations with the learned potential PET-MAD and D3(BJ) (67 atoms): 342 s on 8 vCPUs (AMD EPYC).", "r²SCAN+rVV10 relaxation of a molecule in the DFT code, with the learned potential PET-MAD choosing the steps, 2 runs (5 atoms): 60 to 63 s each on 8 vCPUs (Intel Xeon).", "r²SCAN+rVV10 single point of a molecule in the DFT code, with a search for lower electronic states, 2 runs (5 atoms): 74 to 86 s each on 8 vCPUs (Intel Xeon).", "rev-vdW-DF2 single point of a molecule in the DFT code, with a search for lower electronic states (5 atoms): 48 s on 8 vCPUs (Intel Xeon).", "RPBE single point of a molecule in the DFT code, with a search for lower electronic states (5 atoms): 26 s on 8 vCPUs (Intel Xeon).", "rev-vdW-DF2 single point, with a search for lower electronic states, 2 runs (72 atoms): 372 to 569 s each on 16 vCPUs (AMD EPYC, AMD EPYC 9755).", "RPBE single point, with a search for lower electronic states, 2 runs (72 atoms): 575 to 890 s each on 16 vCPUs (Intel Xeon, Intel Xeon 6975P-C).", "rev-vdW-DF2 single points on 3 structures in the DFT code, with a search for lower electronic states (72 atoms): 2,213 s on 16 vCPUs (Intel Xeon).", "RPBE single points on 3 structures in the DFT code, with a search for lower electronic states (72 atoms): 1,563 s on 16 vCPUs (Intel Xeon).", "r²SCAN+rVV10 force constants by finite differences in the DFT code, 4 runs (67 to 72 atoms): 526 to 2,574 s each on 16 vCPUs (AMD EPYC, Intel Xeon).", "r²SCAN+rVV10 force constants by finite differences in the DFT code (5 atoms): 77 s on 8 vCPUs (AMD EPYC).", "search for paths from an adatom's other sides with the learned potential PET-MAD and D3(BJ) (72 atoms): 1,916 s on 16 vCPUs (AMD EPYC)."]}